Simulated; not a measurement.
{"property": "adsorption energy", "adsorbate": "ZrCp(NMe2)3", "adsorbate_name": "(cyclopentadienyl)tris(dimethylamido)zirconium", "adsorbate_formula": "C11H23N3Zr", "surface": "Ru(0001), with a quarter layer of O in hcp hollows (2×2)", "series": ["Adsorption of compounds of Zr on Ru(0001), with a quarter layer of O in hcp hollows (2×2), changing the ligands", "Adsorption of ZrCp(NMe2)3 on metals with adsorbed O, changing the metal, with its usual cover of O", "Adsorption of ZrCp(NMe2)3 on the metals, nitrides and oxides that meet in selective deposition, changing the surface", "Adsorption of ZrCp(NMe2)3 on Ru(0001), changing how the surface is ended"], "definition": "The energy of the slab with one adsorbate, less those of the relaxed clean slab and the free adsorbate, so that a negative one means binding. It has no zero-point, thermal or spin–orbit term.", "method": "Plane-wave PAW DFT, with a dipole correction and Gaussian smearing of 0.2 eV, extrapolated to none. r²SCAN+rVV10 relaxed the slabs at a cutoff of 570 eV with a shifted 2×2 mesh, and their energies are single points with a shifted 3×3 mesh. rev-vdW-DF2 and vdW-DF2 each relaxed the lowest structure and its references again, with no search of its own (so a looser form may be lower in it) and with the slab scaled to its own lattice, at 510 eV (570 for vdW-DF2). The free adsorbate is in a box, at Γ with 0.01 eV of smearing, relaxed from a conformer that the learned potential OrbMol chose. The DFT code's cutoffs are the middle of a smooth edge, and its single points have its search for lower electronic states. The slab's runs have no spin.", "slab": "The slab was cut from the bulk crystal, with 4 atomic layers. The lowest 2 are held at the bulk's places. Its cell has 64 Ru and 4 O, and one adsorbate on one side, which is 0.99 per nm².", "search": "The learned potential PET-MAD with D3 and another learned potential proposed poses from 240 starts and 48 further moves. DFT took a few steps in 14 trials, and went on to relax 2. The search was for the whole molecule, and didn't look for its reactions, whose products may lie much lower. A further search with PET-MAD, from 80 more starts, let the molecule's ligands slip on its metal, and DFT's trials include its best whole poses. Starts were put in contact, so a barrier may lie between the gas and a structure here.", "known_errors": "This sort of face wasn't checked against measurements. On others r²SCAN+rVV10 mostly bound small adsorbates too strongly, with mean errors of 23% for atoms, radicals and CO on bare metals, 31% for other molecules there and 41% on bare conducting compounds. Against the RPA on its own structures, on Cu, Ru, Mo and TiN, r²SCAN+rVV10 bound molecules more strongly by 0.42 eV on average (44%, in 38 cases), and atoms and radicals by 0.45 eV (12%, in 17). rev-vdW-DF2 did so by 21% and 13%. In 70 random cases, two searches that were at least as thorough as this one differed by over 0.05 eV in five (by up to 1.2 eV, or about 50%), and in a sixth only one of them found a minimum with the molecule whole. So a lower structure is missed in a few per cent or more. In 25 cases, 1.3 to 2 times the area moved the energy by 0.02 eV on average (1%), and 0.19 at most. On ten metallic faces two more held layers moved CO's and O's energies by 0.06 eV on average (2%), and by 0.13 at most.", "adsorption_energy_eV": {"r²SCAN+rVV10": -2.43, "rev-vdW-DF2": -1.88, "vdW-DF2": -1.13}, "agreement": "The 3 functionals agree on the sign. They span 1.30 eV, or 53% of r²SCAN+rVV10's value.", "log10_of_the_desorption_rate_per_s": {"about": "Only an estimate, which takes the binding energy for the barrier. Its prefactor of 1e16 per second is assumed, and could be off by two or three powers of ten. Each 0.1 eV of error in the energy is about another, and r²SCAN+rVV10 mostly binds too strongly, so the true rate is probably higher, and may lie outside the range. A reaction may come first.", "150 °C": {"r²SCAN+rVV10": -13, "range_over_the_functionals": [-13, 3]}, "300 °C": {"r²SCAN+rVV10": -5, "range_over_the_functionals": [-5, 6]}}, "in_r²SCAN+rVV10": {"geometry": {"about": "A bond here is a distance within 0.4 Å of the sum of two covalent radii, or 0.3 Å with H.", "binding": "Its Zr is bonded to 1 O of the surface; 1 of its N is bonded to 1 Ru of the surface; 2 of its H are each bonded to 1 Ru of the surface.", "bonds_to_the_surface": {"adsorbate Zr (which had bonds to 5 C and 3 N) to surface O (which had bonds to 3 Ru)": {"ang": [2.2], "bond_index_ICOBI": [0.43]}, "adsorbate N (which had bonds to 2 C and 1 Zr) to surface Ru (which had 1 O among its neighbours)": {"ang": [2.22], "bond_index_ICOBI": [0.42]}, "adsorbate H (which had bonds to 1 C) to surface Ru": {"ang": [1.94, 2.02], "bond_index_ICOBI": [0.1, 0.07]}}, "height_of_its_lowest_N_over_the_outermost_O_ang": 1.24, "its_most_changed_bonds_free_and_adsorbed_ang": {"Zr–N": [[2.061, 2.397], [2.061, 2.133], [2.073, 2.096]], "C–H": [[1.1, 1.158], [1.1, 1.138], [1.079, 1.092], [1.101, 1.089]], "Zr–C": [[2.536, 2.583], [2.588, 2.542], [2.585, 2.549], [2.561, 2.582]]}, "angles_free_and_adsorbed_deg": {"at its bonded N": [[111.4, 120.2, 127.7], [108.0, 108.7, 121.8]]}, "largest_move_in_the_slab_but_for_H_ang": {"Ru": 0.26}, "shortest_distance_to_its_periodic_images_ang": 2.64}, "parts_of_the_energy_eV": {"straining_the_slab": 0.48, "straining_the_adsorbate": 1.77, "between_its_periodic_images_without_the_slab": -0.07, "joining_the_two_in_those_shapes": -4.61}, "rVV10's_term_within_the_whole_eV": -1.39, "bader_charges_e": {"net_on_the_adsorbate's_atoms": 0.36, "at_its_closest_bonds_before_and_after": {"adsorbate Zr (which had bonds to 5 C and 3 N)": [2.31, 2.34], "surface O (which had bonds to 3 Ru)": [-0.93, -1.1], "adsorbate N (which had bonds to 2 C and 1 Zr)": [-1.24, -1.11], "surface Ru (which had 1 O among its neighbours)": [0.24, 0.34]}}, "dipole_of_the_free_adsorbate_debye": 0.41, "work_function_clean_and_covered_eV": [5.29, 3.78], "d_band_centre_of_the_clean_site_from_the_fermi_level_eV": {"Ru": -1.81}, "other_relaxed_structures": [{"binding": "Its Zr is bonded to 1 O of the surface; 3 of its H are each bonded to 1 Ru of the surface.", "closest_bonds": ["adsorbate Zr (which had bonds to 5 C and 3 N) to surface O (which had bonds to 3 Ru), 2.37 Å", "adsorbate H (which had bonds to 1 C) to surface Ru, 1.92 Å"], "energy_from_the_same_zero_eV": -2.26}], "structure": {"about": "In Å, from the slab's nearest atom, with z along the outward normal.", "cell_ang": [[10.788, 0.0, 0.0], [-5.394, 9.343, 0.0], [0.0, 0.0, 31.0]], "adsorbate": ["Zr 3.35 -0.95 3.33", "C 4.26 0.84 4.89", "C 4.62 1.25 3.58", "C 5.57 0.32 3.09", "C 5.79 -0.65 4.10", "C 5.00 -0.31 5.21", "H 3.54 1.33 5.53", "H 4.25 2.10 3.04", "H 6.16 0.42 2.18", "H 6.50 -1.46 4.05", "H 4.94 -0.86 6.14", "C 0.42 -0.24 2.88", "N 1.64 0.34 3.31", "C 1.39 1.68 3.82", "H -0.42 -0.04 3.56", "H 0.03 0.28 1.92", "H 0.47 -1.31 2.69", "H 0.94 1.64 4.82", "H 0.70 2.22 3.16", "H 2.30 2.27 3.88", "C 3.19 -2.98 5.69", "N 2.46 -1.99 4.92", "C 1.33 -1.57 5.73", "H 3.43 -2.61 6.70", "H 2.60 -3.90 5.82", "H 4.13 -3.26 5.22", "H 0.68 -2.42 5.96", "H 1.67 -1.16 6.69", "H 0.74 -0.81 5.23", "C 3.17 -4.04 2.65", "N 4.21 -3.02 2.50", "C 5.48 -3.58 2.97", "H 3.30 -4.91 1.94", "H 2.16 -3.62 2.56", "H 3.23 -4.55 3.62", "H 5.66 -4.59 2.58", "H 6.31 -2.95 2.66", "H 5.50 -3.66 4.06"], "nearest_atoms_of_the_slab": ["Ru 0.00 0.00 0.00", "Ru 2.71 -4.67 0.02", "O 5.39 -6.27 1.21", "O 2.55 -1.48 1.36", "Ru 4.15 -2.42 0.36", "Ru 5.37 -0.02 0.04", "O 5.40 3.12 1.23", "Ru 5.42 -4.62 0.04", "O 8.10 -1.56 1.25", "Ru 6.68 -2.39 0.08", "Ru 8.09 0.08 0.09", "Ru 6.82 2.28 0.09", "Ru 3.95 -7.07 0.08", "Ru 1.26 -2.37 0.06", "Ru 3.97 2.30 0.08", "Ru 1.44 2.29 0.08", "Ru 2.69 0.10 0.09", "Ru -1.27 -2.39 0.10", "Ru 0.00 -4.58 0.09", "Ru 8.10 -4.68 -0.02"]}}, "as_the_other_functionals_relaxed_it": {"rev-vdW-DF2": {"lattice_longer_by_percent": 0.5, "bond_from_its_Zr_to_O_ang": 2.21}, "vdW-DF2": {"lattice_longer_by_percent": 3.6, "binding": "Its Zr is bonded to 1 O of the surface; 1 of its N is bonded to 1 Ru of the surface.", "bond_from_its_Zr_to_O_ang": 2.31}}, "orbital_levels_from_the_vacuum_eV": {"about": "An empty level within 1.2 eV of the vacuum is left out.", "r²SCAN+rVV10": {"free_adsorbate": {"highest_filled": -4.51}}}, "runs_below": "They are those on the slab with its adsorbate, and any that ran out of memory. The references' had like inputs, and are left out with their warnings. The first steps were stopped after six on purpose, which the DFT code can call a failure.", "run_times": ["run in the DFT code that needed more memory: 65 s on 8 vCPUs (AMD EPYC).", "relaxations with a learned potential, and not DFT (106 atoms): 54 s on one shared H100.", "search for poses with the learned potential PET-MAD-S 1.6.0 and D3, 2 runs (106 atoms): 1,359 to 1,851 s each on 16 vCPUs (AMD EPYC).", "r²SCAN+rVV10 first steps from several poses in the DFT code, 4 runs (106 atoms): 520 to 1,503 s each on 8 vCPUs (AMD EPYC, Intel Xeon).", "r²SCAN+rVV10 relaxation, 2 runs (106 atoms): 785 to 1,607 s each on 8 vCPUs (AMD EPYC, Intel Xeon).", "r²SCAN+rVV10 single point, 2 runs (106 atoms): 266 to 566 s each on 16 vCPUs (AMD EPYC).", "rev-vdW-DF2 relaxation (106 atoms): 1,027 s on 8 vCPUs (Intel Xeon).", "rev-vdW-DF2 single point (106 atoms): 80 s on 16 vCPUs (AMD EPYC).", "vdW-DF2 relaxation (106 atoms): 1,788 s on 8 vCPUs (Intel Xeon).", "vdW-DF2 single point (106 atoms): 154 s on 16 vCPUs (Intel Xeon)."]}